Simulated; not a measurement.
{"formula": "Mo", "space_group": "Im-3m", "property": "relaxed structure and ground state", "method": {"name": "B3LYP", "program": "dft", "in_general": "The crystal is relaxed with density functional theory in a plane-wave PAW code, using B3LYP, a hybrid functional that was fitted to molecules, with a fifth of exact exchange, with spin. DFT starts from a learned potential's guess (PET-MAD or PET-OMat) where that lies near the starting structure, and from the starting structure too where the guess goes far. A few collinear magnetic orders are tried wherever a moment survives, and the relaxation keeps the starting symmetry unless such an order lowers it. All this is at 0 K, for perfectly ordered crystals, without zero-point energy, spin–orbit coupling, a Hubbard U or long-range dispersion forces. Here r²SCAN relaxes each crystal first and searches its magnetic orders. B3LYP then relaxes it again on a coarser k-mesh, and its energy is corrected to the usual mesh by the change that r²SCAN shows between the two. In HSE06, where we tested it, that leaves an error of about 2 meV per atom in an insulator, and up to 20 in a metal. Where both functionals give a crystal no moments and a gap of over 0.15 eV, and r²SCAN shows that the coarser mesh displaces its structure, that is corrected in the same way."}, "notes": ["B3LYP began from r²SCAN's result, and ran on a coarser k-mesh. Its energy is corrected to the usual mesh by the change that r²SCAN shows between the two, which in a metal leaves it uncertain by 5 to 20 meV per atom."], "structure": {"cell": {"a": 3.174}, "sites": [["Mo", "2a", 0, 0, 0]], "relaxed_in": "B3LYP", "starting_structure": "a measured one from the Crystallography Open Database", "before_relaxation": {"space_group": "Im-3m", "cell": {"a": 3.146}, "sites": [["Mo", "2a", 0, 0, 0]]}}, "values": {"volume_Å3_per_atom": 15.99, "density_g_per_cm3": 9.97, "formation_energy_eV_per_atom": 0.0, "band_gap_eV": 0.0, "magnetic_order": "none"}, "measured": ["Measured at an unlisted temperature: a = 3.146 Å (Bernuy-Lopez et al., Chemistry of Materials, 2007; COD 4001313). The relaxed volume is 2.7% larger."], "notes_on_the_results": {"notes": ["Relaxed Mo: space group Im-3m, 1 atom in the primitive cell, 15.99 Å³ per atom, 9.97 g/cm³", "Neighbours: Mo has 14 Mo (8 at 2.75 and 6 at 3.17 Å).", "Formation energy: 0.000 eV per atom, from bcc Mo (space group Im-3m).", "Magnetism: no moments. No lower state with moments came from a search in r²SCAN, or from a start with high spins in B3LYP.", "r²SCAN had relaxed the crystal to 15.64 Å³ per atom.", "Band gap (B3LYP): none, so it is a metal."]}, "run_times": {"this_calculation": ["r²SCAN single point, 5 runs (1 atom): from 1 s (15×15×15 k-mesh, light settings) to 4 s (15×15×15 k-mesh, spin-polarised, light settings) on 4 vCPUs (Intel Xeon), summing to 10 s.", "r²SCAN relaxation, 2 runs (1 atom): 9 s (18×18×18 k-mesh, 5 steps) and 11 s (24×24×24 k-mesh, 4 steps) on 4 vCPUs (Intel Xeon).", "B3LYP single point, 3 runs (1 atom, 14×14×14 k-mesh): from 23 s to 48 s (spin-polarised) on 16 vCPUs, summing to 1.9 min.", "B3LYP relaxation (1 atom, 14×14×14 k-mesh, 5 steps): 82 s on 16 vCPUs (AMD EPYC).", "Together these used 55 vCPU-minutes."]}}